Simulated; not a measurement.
{"series": "on several surfaces: N₂H₄ replaces a surface OH with NHNH₂, releasing H₂O", "what_changes": "the surface", "about": "These values are gathered from the members' own records, and the series may have further members that aren't given here. A pair of members is compared in the methods that have both. The methods disagree on it if two put it in opposite orders, each by more than any stated margin, and it's otherwise too close to tell if one is within that margin. Signs are counted likewise. A percentage is null where the mean size is within the margin. Agreement between methods doesn't show that they're right.", "quantities": [{"quantity": "the barrier from the lowest earlier minimum on the surface to the saddle, in eV"}, {"quantity": "the largest rise on the whole way from the reactants to the products, any desorption included, in eV"}, {"quantity": "the saddle's energy from the gas, in eV"}, {"quantity": "the adsorption energy, in eV", "methods_and_checks": ["Plane-wave PAW DFT on slabs in VASP 6.6.1, with no zero-point terms. A learned potential proposed the structures, r²SCAN+rVV10 converged them, and any other method is a single point on those. This sort of step hasn't been checked against measurements. Where 17 of our saddles' energies from the gas were set against experiments, mostly for small molecules on silicon and metals, r²SCAN+rVV10 was off by 0.38 eV on average (70% of their mean size), and too low in 16. On the same structures the error was 0.30 eV (55%) in rev-vdW-DF2, 0.28 eV (51%) in RPBE. These checks, and any counts of repeated searches, are from calculations in our DFT code, another code. On our DFT code's structures for 81 cases, VASP's barriers and energies differed from that code's by a mean 0.016 eV in r²SCAN+rVV10 (1.4% of their mean size), by 0.009 eV or less in HSE06-D3(BJ) and RPBE (under 1%), and by 0.031 eV in rev-vdW-DF2 (3%). In the 38 quickest of 64 cases that were repeated whole, r²SCAN+rVV10's values differed by a median 0.013 eV (1%). But three of those searches ended with another path or site, and had values up to fourfold, or 1.5 eV, apart. RPBE has no dispersion term, so can put a state that dispersion binds, as it does a large adsorbed molecule, far too high. The methods' agreement is therefore also counted without it."], "members": [{"member": "amorphous InGaZnO₄ with 6.9 OH per nm²", "note": "Its own record lists a doubt. It lies at whichever site of one amorphous patch its own search chose, so a difference from another member can be that of their sites.", "r²SCAN+rVV10": -1.45, "HSE06-D3(BJ)": -1.25, "rev-vdW-DF2": -1.22, "RPBE": -0.18}, {"member": "hydroxylated bixbyite Y₂O₃(111), with 3.1 bridging OH per nm²", "note": "Its own record lists a doubt.", "r²SCAN+rVV10": -1.29, "HSE06-D3(BJ)": -1.29, "rev-vdW-DF2": -1.19, "RPBE": -0.54}, {"member": "hydroxylated monoclinic HfO₂(-111), with 2.3 terminal OH and 2.3 bridging OH per nm²", "note": "Its own record lists a doubt.", "r²SCAN+rVV10": -1.78, "HSE06-D3(BJ)": -1.72, "rev-vdW-DF2": -1.63, "RPBE": -0.85}, {"member": "hydroxylated α-Al₂O₃(0001), with 15.3 bridging OH per nm²", "note": "Its own record lists a doubt. Its largest rise ends at a product far above its lowest.", "r²SCAN+rVV10": -0.69, "HSE06-D3(BJ)": -0.67, "rev-vdW-DF2": -0.67, "RPBE": -0.19}], "agreement": {"margin": 0.03, "all methods but RPBE": {"on_each_member's_sign": {"agree": 4, "disagree": 0}, "on_each_pair's_order": {"agree": 5, "disagree": 1}}, "all methods": {"on_each_member's_sign": {"agree": 4, "disagree": 0}, "on_each_pair's_order": {"agree": 4, "disagree": 1, "too_close_to_tell": 1}}, "HSE06-D3(BJ) against r²SCAN+rVV10": {"on_each_member's_sign": {"agree": 4, "disagree": 0}, "on_each_pair's_order": {"agree": 5, "disagree": 1}, "mean_difference": 0.07, "mean_absolute_difference_as_percent_of_the_mean_size": 5.4, "mean_absolute_difference_in_changes_between_members_as_percent_of_their_mean_size": 18.7}, "rev-vdW-DF2 against r²SCAN+rVV10": {"on_each_member's_sign": {"agree": 4, "disagree": 0}, "on_each_pair's_order": {"agree": 5, "disagree": 0, "too_close_to_tell": 1}, "mean_difference": 0.125, "mean_absolute_difference_as_percent_of_the_mean_size": 9.6, "mean_absolute_difference_in_changes_between_members_as_percent_of_their_mean_size": 19.8}, "RPBE against r²SCAN+rVV10": {"on_each_member's_sign": {"agree": 4, "disagree": 0}, "on_each_pair's_order": {"agree": 4, "disagree": 1, "too_close_to_tell": 1}, "mean_difference": 0.863, "mean_absolute_difference_as_percent_of_the_mean_size": 66.2, "mean_absolute_difference_in_changes_between_members_as_percent_of_their_mean_size": 72.6}}}, {"quantity": "the reaction energy, in eV", "methods_and_checks": ["Plane-wave PAW DFT on slabs in VASP 6.6.1, with no zero-point terms. A learned potential proposed the structures, r²SCAN+rVV10 converged them, and any other method is a single point on those. This sort of step hasn't been checked against measurements. Where 17 of our saddles' energies from the gas were set against experiments, mostly for small molecules on silicon and metals, r²SCAN+rVV10 was off by 0.38 eV on average (70% of their mean size), and too low in 16. On the same structures the error was 0.30 eV (55%) in rev-vdW-DF2, 0.28 eV (51%) in RPBE. These checks, and any counts of repeated searches, are from calculations in our DFT code, another code. On our DFT code's structures for 81 cases, VASP's barriers and energies differed from that code's by a mean 0.016 eV in r²SCAN+rVV10 (1.4% of their mean size), by 0.009 eV or less in HSE06-D3(BJ) and RPBE (under 1%), and by 0.031 eV in rev-vdW-DF2 (3%). In the 38 quickest of 64 cases that were repeated whole, r²SCAN+rVV10's values differed by a median 0.013 eV (1%). But three of those searches ended with another path or site, and had values up to fourfold, or 1.5 eV, apart. RPBE has no dispersion term, so can put a state that dispersion binds, as it does a large adsorbed molecule, far too high. The methods' agreement is therefore also counted without it."], "members": [{"member": "amorphous InGaZnO₄ with 6.9 OH per nm²", "note": "Its own record lists a doubt. It lies at whichever site of one amorphous patch its own search chose, so a difference from another member can be that of their sites.", "r²SCAN+rVV10": -0.21, "HSE06-D3(BJ)": -0.14, "rev-vdW-DF2": -0.2, "RPBE": 0.17}, {"member": "hydroxylated bixbyite Y₂O₃(111), with 3.1 bridging OH per nm²", "note": "Its own record lists a doubt.", "r²SCAN+rVV10": 0.23, "HSE06-D3(BJ)": 0.13, "rev-vdW-DF2": 0.22, "RPBE": 0.45}, {"member": "hydroxylated monoclinic HfO₂(-111), with 2.3 terminal OH and 2.3 bridging OH per nm²", "note": "Its own record lists a doubt.", "r²SCAN+rVV10": -0.23, "HSE06-D3(BJ)": -0.2, "rev-vdW-DF2": -0.2, "RPBE": 0.2}, {"member": "hydroxylated α-Al₂O₃(0001), with 15.3 bridging OH per nm²", "note": "Its own record lists a doubt. Its largest rise ends at a product far above its lowest.", "r²SCAN+rVV10": 0.69, "HSE06-D3(BJ)": 0.61, "rev-vdW-DF2": 0.65, "RPBE": 1.03}], "agreement": {"margin": 0.03, "all methods but RPBE": {"on_each_member's_sign": {"agree": 4, "disagree": 0}, "on_each_pair's_order": {"agree": 5, "disagree": 0, "too_close_to_tell": 1}}, "all methods": {"on_each_member's_sign": {"agree": 2, "disagree": 2}, "on_each_pair's_order": {"agree": 5, "disagree": 0, "too_close_to_tell": 1}}, "HSE06-D3(BJ) against r²SCAN+rVV10": {"on_each_member's_sign": {"agree": 4, "disagree": 0}, "on_each_pair's_order": {"agree": 5, "disagree": 0, "too_close_to_tell": 1}, "mean_difference": -0.02, "mean_absolute_difference_as_percent_of_the_mean_size": 20.6, "mean_absolute_difference_in_changes_between_members_as_percent_of_their_mean_size": 19.4}, "rev-vdW-DF2 against r²SCAN+rVV10": {"on_each_member's_sign": {"agree": 4, "disagree": 0}, "on_each_pair's_order": {"agree": 5, "disagree": 0, "too_close_to_tell": 1}, "mean_difference": -0.0025, "mean_absolute_difference_as_percent_of_the_mean_size": 6.6, "mean_absolute_difference_in_changes_between_members_as_percent_of_their_mean_size": 7.2}, "RPBE against r²SCAN+rVV10": {"on_each_member's_sign": {"agree": 2, "disagree": 2}, "on_each_pair's_order": {"agree": 5, "disagree": 0, "too_close_to_tell": 1}, "mean_difference": 0.343, "mean_absolute_difference_as_percent_of_the_mean_size": 100.7, "mean_absolute_difference_in_changes_between_members_as_percent_of_their_mean_size": 20.9}}}]}